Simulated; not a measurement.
{"formula": "NiGeTaO6", "space_group": "P4_2nm", "property": "electronic permittivity and Born charges", "method": {"name": "HSE06 perturbation theory, with the ions held, on the structure from r²SCAN+U (U = 2.4 eV on Ni), in its magnetic order and averaged over that order's domains", "program": "dft", "known_error": "In our tests of HSE06 on 15 magnetic insulators, beside four in which it gave no value or didn't finish, the electronic permittivity was typically 6% from the measured one, and no crystal's mean error was much over 10%, except in two compounds of Eu, whose values were 20 and 51% too high."}, "notes": ["The indices and the reflectance, at normal incidence, hold well below the gap and above the vibrations, and the polarisability is by Clausius and Mossotti's relation. A single permittivity is a mean over directions, and the single index and the reflectance follow from the mean electronic permittivity. The principal indices are listed lowest first, and the birefringence is their spread.", "Tensors have x along a and y in the plane of a and b, and a Born tensor is that of the atom at its site's listed position, with a row for each direction of the field. An element's sites are numbered in the structure's order.", "The structure's stability wasn't tested in HSE06.", "The values leave out spin–orbit coupling.", "The remaining notes are on the crystal's structure and ground state.", "In our tests on oxides, the gap in r²SCAN with a U missed measured ones by 0.5 eV on average, and was about as often too wide as too narrow.", "r²SCAN+U can choose the wrong magnetic order, or give one to a crystal that really has none."], "caution": "Some of these results are doubtful; see the notes after them.", "values": {"electronic_permittivity": 5.75, "refractive_index": 2.4, "principal_refractive_indices": [2.318, 2.318, 2.548], "birefringence": 0.23, "reflectance_below_the_gap": 0.169, "electronic_polarisability_Å3_per_formula_unit": 13.5, "electronic_permittivity_tensor": [[5.37, 0, 0], [0, 5.37, 0], [0, 0, 6.49]], "born_charges_e": [{"site": "Ni", "mean": 2.79, "tensor": [[2.58, -0.74, 0], [-0.74, 2.58, 0], [0, 0, 3.2]]}, {"site": "Ge", "mean": 4.65, "tensor": [[4.48, -1.01, 0], [-1.01, 4.48, 0], [0, 0, 4.99]]}, {"site": "Ta", "mean": 7.07, "tensor": [[6.61, -0.97, 0], [-0.97, 6.61, 0], [0, 0, 8.0]]}, {"site": "O1", "mean": -2.49, "tensor": [[-2.28, -1.04, 0.43], [-1.04, -2.28, 0.43], [0.37, 0.37, -2.89]]}, {"site": "O2", "mean": -2.36, "tensor": [[-2.48, -1.25, -0.05], [-1.25, -2.48, -0.05], [-0.25, -0.25, -2.14]]}, {"site": "O3", "mean": -2.41, "tensor": [[-2.08, -0.92, -0.26], [-0.92, -2.08, -0.26], [-0.35, -0.35, -3.06]]}]}, "structure": {"cell": {"a": 4.573, "c": 8.815}, "sites": [["Ni", "2a", 0, 0, 0], ["Ge", "2a", 0, 0, 0.3324], ["Ta", "2a", 0, 0, 0.6689], ["O", "4c", 0.1914, 0.1914, 0.4928], ["O", "4c", 0.1887, 0.1887, 0.1703], ["O", "4c", 0.2046, 0.2046, 0.8304]], "relaxed_in": "r²SCAN+U (U = 2.4 eV on Ni)", "starting_structure": "a calculated one from the Alexandria database"}, "ground_state": {"method": "r²SCAN+U", "program": "dft", "energy_above_hull_meV_per_atom": 99, "magnetic_order": "ferromagnetic"}, "notes_on_the_results": {"notes": ["Where the gap without exact exchange is narrow or closed, as it is here, HSE06's electronic permittivity can be far off.", "The remaining notes are on the crystal's structure and ground state.", "A distortion to a lower symmetry strains the crystal by up to 1.1% and shifts atoms by up to 0.07 Å, which is averaged out in the structure that is given."]}, "run_times": {"this_property": ["HSE06 single point (18 atoms, 48 k-points, spin-polarised): 5.7 min on 16 vCPUs (Intel Xeon).", "HSE06 DFPT permittivity and Born charges with their ground state (18 atoms, 48 k-points, further k-points of its own for the field's response, spin-polarised): 11 min on 32 vCPUs (Intel Xeon).", "Together these used 7.3 vCPU-hours."]}}